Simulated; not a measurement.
{"fragment": "C2H4", "formula": "C2H4", "face": "Ru(10-11)", "about": "Part of a network of reactions for the thermal atomic layer deposition of Ru on itself. The slab was cut from the crystal at rev-vdW-DF2's lattice (a = 2.711, c = 4.276 Å), and is 6.5 Å thick, with its lowest 50% of atoms held. In rev-vdW-DF2 its surface energy is 10% above that of the lowest face that was tried, (0001). In rev-vdW-DF2's tests of this slab with Cl, CO and an adatom, a finer k-mesh than the energies' moved an energy of adsorption by up to 0.02 eV (1.0%), a wider cell (where the site was the same) by 0.008 eV (0.4%), and more held layers by 0.09 eV (4.8%), where the percentages are of those energies' mean size.", "method": "Plane-wave PAW DFT. rev-vdW-DF2 made the structures and vibrations, from starts that learned potentials proposed, and r²SCAN+rVV10, optB88-vdW and RPBE are single points on those structures. optB88-vdW is close kin to rev-vdW-DF2, so their agreement shows little, and RPBE has no dispersion, so it binds large fragments too weakly. A star marks what is adsorbed. Each fragment is alone in its cell on a clean face, where a film that grows is crowded and rough. Energies are electronic, with no zero-point energy unless they say so. The slab is Ru56, with its lowest 28 atoms held, in a cell of 0.93 nm² by 22.5 Å, with a dipole correction. Its k-mesh is 2×2 shifted for structures and 3×3 for energies, which are extrapolated from a Gaussian smearing of 0.2 eV. Each energy had a search for lower electronic states. rev-vdW-DF2's also tested for a magnet, and the other methods have spin only where it found one. Free molecules and solids were relaxed in rev-vdW-DF2 too, in cells and meshes of their own, and each method has one cutoff for them and the slab. Atoms count as bonded within 1.22 times the sum of their covalent radii plus 0.1 Å, and hollows of different stacking aren't told apart. Wavenumbers are with the slab held still, so by the reduced mass the stretch of a bond to one of its atoms is too low, by up to about half where that atom is much the lighter.", "search": "The learned potential PET-MAD relaxed 40 starts, which were made by docking it at random sites. It then tried 16 changes to the lowest. Another learned potential relaxed 96 more starts. DFT relaxed 5 of the proposed structures.", "known_errors": ["Against 9 binding energies of H, O and small molecules on Ru, Rh and Ir, derived from measurements, the mean absolute error was 0.33 eV (29% of the mean size) in rev-vdW-DF2, 0.49 (43%) in r²SCAN+rVV10, 0.33 (29%) in optB88-vdW and 0.29 (25%) in RPBE. In rev-vdW-DF2, all of them were too strong. RPBE's error is mostly that of NH₃ and two alkanes, which it binds too weakly or not at all. In rev-vdW-DF2, 7 differences between them of over 0.2 eV (0.61 on average) were 25% off, and 100% had the right sign. So rev-vdW-DF2 missed our pass mark (0.2 eV and 25%, with differences under 50% off and 85% right in sign). Trends between faces are barely tested. No measured case had a halogen, a precursor or a large ligand, or was on Mo or a compound.", "A random 75 early fragments were searched again, about three times as hard and from another seed. In rev-vdW-DF2 that found a state over 0.1 eV lower (3% of a mean formation energy) in 6 of them, by at most 0.8 eV. The larger ones among them had had about 50 to 65 starts on PET-MAD, where later ones have 112."], "first_starts_that_became_something_else_on_PET-MAD": {"CH2CH* + H*": 2}, "adsorption_energy_eV": {"reaction": "C2H4(g) → C2H4*", "rev-vdW-DF2": -1.64, "r²SCAN+rVV10": -1.9, "optB88-vdW": -1.51, "RPBE": -0.77, "range": "1.13 eV, 78% of their mean size (0.39 eV without RPBE)", "signs": "agree"}, "formation_energy_eV": {"reaction": "2 CH4(g) → C2H4* + 2 H2(g)", "rev-vdW-DF2": 0.71, "r²SCAN+rVV10": 0.71, "optB88-vdW": 0.81, "RPBE": 1.65, "range": "0.94 eV, 97% of their mean size (0.10 eV without RPBE)", "signs": "agree"}, "desorption": {"about": "Whole, by detailed balance with an ideal gas, assuming that every collision sticks with no barrier, on 15 sites a nm². It may react sooner. The adsorbate's atoms vibrate harmonically on a rigid slab, with imaginary modes and those under 50 cm⁻¹ raised to that, which understates the entropy of what is loosely bound.", "°C": [200, 300, 400], "rev-vdW-DF2_zero_point_change_on_adsorbing_eV": -0.01, "free_energy_of_adsorption_at_10_Pa_eV": {"rev-vdW-DF2": [-0.45, -0.19, 0.06], "r²SCAN+rVV10": [-0.71, -0.46, -0.21], "optB88-vdW": [-0.32, -0.06, 0.19], "RPBE": [0.42, 0.67, 0.92]}, "log10_rate_constant_per_s": {"rev-vdW-DF2": [-0.6, 2.4, 4.5], "r²SCAN+rVV10": [-3.4, 0.1, 2.6], "optB88-vdW": [0.8, 3.6, 5.5], "RPBE": [8.6, 10.1, 11.0], "range": [12.0, 10.0, 8.4], "range_without_RPBE": [4.2, 3.5, 2.9]}}, "in_rev-vdW-DF2": {"bonded": "C to 2 Ru (×2)", "bonds_to_the_slab_Å": {"C1–Ru(s)": [2.16, 2.39], "C4–Ru(s)": [2.15, 2.39]}, "own_bonds_Å": {"C1–H2": 1.14, "C1–H3": 1.09, "C1–C4": 1.46, "C4–H5": 1.09, "C4–H6": 1.14}, "bader_charge_e": -0.32, "bader_charges_e": {"C1": -0.23, "H2": 0.01, "H3": 0.06, "C4": -0.23, "H5": 0.05, "H6": 0.01}, "work_function_eV": {"clean": 5.2, "with_it": 4.68}, "d_band_centre_of_the_bonded_atoms_when_clean_eV": -1.38, "largest_move_of_a_slab_atom_Å": 0.11, "wavenumbers_cm-1": "148 160 220 365 446 613 729 838 976 1039 1072 1115 1321 1338 2499 2528 3045 3057", "poses_and_their_eV_above_it_on_the_structures_mesh": [["C to 2 Ru (×2)", 0.0], ["C to 2 Ru (×2); H to 1 Ru (×2)", 0.07], ["C to 2 Ru (×2); H to 1 Ru (×2)", 0.08], ["C to 3 Ru; C to 1 Ru", 0.1]], "structure_Å": "C1 0.00 0.00 1.86; H2 0.41 -1.06 1.89; H3 -0.81 0.13 2.58; C4 1.01 1.04 1.76; H5 0.94 1.91 2.42; H6 2.09 0.67 1.71; Ru(s) -0.35 1.21 0.10; Ru(s) -0.31 -1.52 0.04; Ru(s) 2.34 1.20 -0.22"}, "run_times": ["a search for a fragment's poses with the learned potential PET-MAD (62 atoms): 122 s on 16 vCPUs (AMD EPYC).", "relaxations with a learned potential, and not DFT (62 atoms): 12 s on one shared H100.", "rev-vdW-DF2 relaxation of a slab, 6 runs (56 to 62 atoms): 27 to 129 s each on 16 vCPUs (AMD EPYC, Intel Xeon).", "rev-vdW-DF2 single point on a slab, with a search for lower electronic states, 3 runs (56 to 62 atoms): 19 to 881 s each on 16 vCPUs (AMD EPYC, Intel Xeon).", "r²SCAN+rVV10 single point on a slab, with a search for lower electronic states, 2 runs (56 to 62 atoms): 134 to 138 s each on 16 vCPUs (AMD EPYC).", "optB88-vdW single point on a slab, with a search for lower electronic states, 2 runs (56 to 62 atoms): 45 to 56 s each on 16 vCPUs (AMD EPYC).", "RPBE single point on a slab, with a search for lower electronic states, 2 runs (56 to 62 atoms): 27 to 65 s each on 16 vCPUs (AMD EPYC, Intel Xeon).", "rev-vdW-DF2 force constants of an adsorbate by finite differences in the DFT code (62 atoms): 366 s on 16 vCPUs (AMD EPYC)."]}